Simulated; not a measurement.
{"material": "amorphous SiO₂/largely crystalline HfO₂ with an oxide layer of 75% U and 25% Yb", "family": "dipole layers between amorphous silica and largely crystalline hafnia", "design": {"dopant": "U", "codopant": "Yb", "share": 25}, "added_cations_1e14_per_cm2": {"U": 5.44, "Yb": 1.81}, "method": "Learned potentials made this structure. NEP89 quenched the two films, and PET-MAD relaxed them, and then, with every mass set to 25 u, melted the middle of the stack at 5000 K, held it at 3200 K for 4.5 ps, cooled it to 1400 K in 9 ps and then to 100 K, and relaxed it. r²SCAN in VASP at 420 eV (PAW, Γ point, dipole correction) then relaxed it for up to 12 steps, towards 0.12 eV/Å. Atoms tagged 0 stayed where the potentials put them, and those tagged 2 moved as one body. A threshold shift is the vacuum step of a blank, which is the same stack with a layer of HfO₂, less this stack's. The learned potential is poor for open 4f shells, so it melted Lu in place of Yb, and only the DFT relaxation tells the two apart. There Yb is trivalent, with its 4f electrons held in the core, so their levels are left out of the gap. Our DFT code has no PAW file of Eu, Gd or Yb with 4f in the core, so VASP calculated these cells. The undoped ones are our DFT code's.", "check_against_measurements": "This method missed its check: for six elements, differences between mean shifts were 0.32 V off, where 0.25 was allowed and predicting no change gives 0.44. That supports a large change's direction, and not its size. The other quantities are unchecked. No measured shift was compared for U. No measured shift was compared for Yb.", "limits": "There is no silicon channel, gate metal or fixed charge, and the layer was put at the interface by hand. The potentials have no explicit long-range electrostatics. PET-MAD's energies favour large dipoles more than r²SCAN's do, so it probably exaggerates differences between layers. The slab's free faces can set its gap. The melt's height is fixed by an assumed volume for each oxide, which the added thickness mostly repeats.", "note": "This is one small glass. Its step scatters from glass to glass by 0.6 to 1.2 V, depending on the layer, so only the mean of many is a prediction. A state's shares are of its weight inside VASP's PAW spheres, and another division would give other shares.", "zero_of_the_shifts": "The blank only adds HfO₂ to HfO₂, which should shift nothing, yet its vacuum step lies 0.26 ± 0.05 V from that of the stack with no layer, for an unknown cause. So the zero of these shifts is unsure by about that much, and those from the blank were mostly more negative than the measured ones. This layer's mean shift is negative from the blank and positive from the stack with no layer, so the calculation doesn't show which way it moves a threshold.", "threshold_shift_of_all_cells_V": {"mean": -0.079, "standard_error": 0.065, "cells": 127, "mean_from_the_stack_with_no_layer": 0.186}, "r2SCAN": {"vacuum_step_hafnia_less_silica_eV": -0.902, "slab_gap_eV": 1.247, "highest_filled_state_shares": {"Si": 0.0, "O": 0.95, "Hf": 0.05, "U": 0.0, "Yb": 0.0}, "lowest_empty_state_shares": {"Si": 0.0, "O": 0.04, "Hf": 0.0, "U": 0.96, "Yb": 0.0}, "threshold_shift_V": -0.06, "largest_force_left_eV_per_angstrom": 0.099, "dopants": {"U": {"effective_coordination_number": 4.14, "oxygen_bond_angstrom": 1.986, "share_of_its_oxygens_on_Si": 0.24, "share_of_its_oxygens_on_Hf": 0.48}, "Yb": {"effective_coordination_number": 4.41, "oxygen_bond_angstrom": 2.114, "share_of_its_oxygens_on_Si": 0.4, "share_of_its_oxygens_on_Hf": 0.4}}, "Si_O_Si_bridges": 39, "oxygens_on_one_Si": 18, "O_O_bonds": 0}, "structure_from_the_learned_potentials": {"cell_angstrom": [10.5, 10.5, 30.0], "elements": "Si O Si O O Si Si O Si O O O O Si O Si O O O O Si O Si O O Si Si Si O O O O Si O O Si O O O Si O O O Si O Si O O O O O O O Si Si O O O O O O O Si Si Si O Si O O Si O O Hf Hf Hf Hf Hf O O O Hf Hf O Hf Hf O O O O O O Hf O O O O O O Hf Hf O Hf O O O O O O Hf O O O Hf O Hf O Hf Hf O O O O O Hf O Hf O O O O O Hf Hf O Hf Hf O O O O O O O O O O O O O O O O U U O U O O O U O O Yb Yb U O O O O U O O O", "tags": "11110010100100000000010111100001010100101010001010110011000111111111001122212222211122112112121211111212111212122212112122121212122112212111212211111111111111111111111111111", "positions_angstrom": [[6.824, 4.746, 9.011], [7.084, 6.748, 12.476], [0.433, 1.005, 11.53], [0.409, 0.56, 9.977], [0.617, 8.298, 5.714], [5.634, 7.336, 8.394], [3.345, 2.089, 11.202], [6.863, 6.361, 8.844], [9.033, 6.454, 19.273], [8.092, 10.269, 7.79], [0.619, 5.64, 5.85], [4.805, 7.85, 9.646], [3.835, 1.949, 5.224], [0.667, 4.243, 6.68], [4.625, 6.351, 7.568], [8.202, 0.136, 6.196], [4.425, 3.103, 7.465], [7.179, 9.641, 5.384], [0.771, 4.534, 8.278], [8.822, 2.155, 8.424], [4.677, 1.736, 8.303], [5.28, 4.338, 9.426], [8.435, 2.931, 7.057], [2.773, 9.574, 9.835], [4.315, 1.632, 12.454], [4.1, 4.86, 10.47], [9.242, 9.104, 12.772], [1.352, 7.004, 6.31], [7.817, 1.752, 6.073], [5.42, 7.312, 5.222], [9.778, 3.491, 6.357], [9.435, 7.74, 11.921], [3.579, 0.453, 5.866], [7.682, 9.57, 12.69], [2.006, 3.444, 6.247], [4.135, 8.995, 10.569], [9.753, 10.49, 5.715], [1.272, 7.04, 7.943], [7.048, 7.989, 14.929], [5.799, 8.831, 5.788], [4.066, 8.253, 12.065], [2.869, 7.014, 5.761], [10.452, 10.184, 12.41], [7.788, 0.97, 8.838], [6.238, 1.427, 8.627], [0.658, 9.84, 6.212], [7.669, 4.479, 10.381], [2.009, 0.063, 5.657], [0.382, 6.007, 10.324], [0.725, 9.852, 7.82], [7.993, 0.643, 10.374], [0.546, 8.484, 10.126], [3.978, 0.544, 7.444], [3.627, 3.347, 6.069], [0.362, 7.341, 11.244], [10.174, 2.26, 12.217], [5.976, 8.555, 7.381], [4.214, 4.76, 5.47], [7.401, 4.099, 7.58], [9.696, 7.516, 20.396], [5.122, 10.207, 13.789], [3.919, 1.72, 9.741], [10.08, 2.617, 13.846], [1.389, 5.816, 9.07], [3.958, 0.865, 13.882], [3.214, 3.678, 11.156], [1.179, 9.744, 9.383], [9.737, 1.179, 14.565], [4.566, 9.791, 5.306], [4.319, 6.324, 5.966], [1.414, 7.19, 12.447], [2.917, 5.67, 9.645], [6.909, 4.343, 23.246], [9.496, 2.59, 24.345], [4.246, 9.592, 24.337], [0.877, 6.068, 20.659], [9.498, 9.589, 24.342], [8.349, 0.843, 24.77], [5.5, 6.091, 22.762], [2.778, 6.092, 22.957], [1.662, 4.343, 23.248], [1.174, 7.755, 17.528], [5.216, 8.303, 18.898], [0.239, 2.687, 20.528], [9.495, 6.088, 24.344], [5.54, 4.346, 24.721], [10.21, 9.327, 16.692], [1.064, 0.759, 20.94], [0.289, 7.845, 24.711], [2.369, 0.655, 14.151], [0.534, 6.937, 15.761], [1.662, 7.843, 23.241], [3.836, 0.087, 20.092], [8.348, 4.343, 24.772], [6.532, 0.342, 18.684], [0.289, 4.338, 24.718], [2.769, 4.005, 16.832], [9.817, 5.103, 19.804], [0.621, 10.358, 15.04], [2.358, 0.708, 18.869], [8.888, 2.332, 19.906], [6.911, 7.838, 23.242], [7.471, 6.218, 19.153], [2.775, 2.595, 22.961], [1.34, 2.397, 18.99], [5.51, 6.129, 17.071], [9.641, 8.826, 14.328], [0.251, 2.585, 22.762], [6.972, 2.55, 20.092], [8.03, 6.089, 22.951], [6.206, 2.902, 18.284], [5.496, 2.601, 22.761], [6.912, 0.843, 23.243], [2.775, 9.593, 22.949], [5.544, 1.421, 17.024], [5.538, 0.844, 24.71], [2.379, 2.412, 15.886], [0.29, 9.327, 20.646], [8.349, 7.836, 24.77], [1.466, 4.243, 21.151], [8.024, 2.594, 22.956], [3.099, 7.846, 24.768], [8.793, 2.822, 16.986], [4.246, 2.594, 24.347], [1.618, 7.913, 21.179], [1.66, 0.842, 23.243], [1.38, 9.364, 18.88], [3.099, 0.841, 24.768], [1.689, 6.345, 18.85], [0.248, 9.594, 22.757], [5.54, 7.843, 24.714], [5.578, 9.749, 20.403], [8.972, 7.704, 15.965], [3.098, 4.346, 24.778], [4.247, 6.093, 24.347], [6.017, 6.112, 20.555], [5.498, 9.588, 22.754], [6.502, 7.993, 21.158], [4.367, 5.531, 19.86], [6.485, 2.562, 15.574], [0.254, 6.088, 22.764], [7.514, 0.476, 16.265], [0.289, 0.838, 24.716], [8.022, 9.59, 22.96], [5.26, 10.085, 10.846], [6.69, 2.862, 12.347], [2.735, 5.259, 14.175], [9.723, 7.057, 17.923], [7.695, 8.602, 17.311], [3.055, 7.344, 16.837], [1.379, 0.812, 16.687], [9.26, 10.081, 19.416], [8.492, 0.068, 17.747], [6.999, 4.723, 12.396], [4.242, 1.804, 15.188], [5.42, 7.994, 16.874], [6.533, 4.921, 14.339], [2.005, 8.782, 14.681], [8.537, 5.718, 16.046], [5.835, 8.228, 13.287], [6.824, 4.295, 21.086], [4.994, 5.455, 11.678], [3.5, 5.48, 17.992], [6.595, 0.756, 11.849], [2.315, 6.969, 14.388], [6.672, 0.846, 21.132], [2.001, 1.362, 11.64], [5.066, 9.816, 16.579], [8.887, 3.712, 13.961], [7.698, 3.98, 15.937], [0.965, 3.045, 14.58], [3.696, 1.541, 17.676], [4.566, 7.504, 14.644]]}, "structure_after_r2SCAN": {"cell_angstrom": [10.5, 10.5, 30.0], "elements": "Si O Si O O Si Si O Si O O O O Si O Si O O O O Si O Si O O Si Si Si O O O O Si O O Si O O O Si O O O Si O Si O O O O O O O Si Si O O O O O O O Si Si Si O Si O O Si O O Hf Hf Hf Hf Hf O O O Hf Hf O Hf Hf O O O O O O Hf O O O O O O Hf Hf O Hf O O O O O O Hf O O O Hf O Hf O Hf Hf O O O O O Hf O Hf O O O O O Hf Hf O Hf Hf O O O O O O O O O O O O O O O O U U O U O O O U O O Yb Yb U O O O O U O O O", "tags": "11110010100100000000010111100001010100101010001010110011000111111111001122212222211122112112121211111212111212122212112122121212122112212111212211111111111111111111111111111", "positions_angstrom": [[6.793, 4.749, 8.986], [6.863, 6.944, 12.42], [0.289, 1.109, 11.477], [0.311, 0.616, 9.928], [0.617, 8.298, 5.714], [5.634, 7.336, 8.394], [3.245, 2.122, 11.151], [6.863, 6.361, 8.844], [8.791, 6.44, 19.119], [8.092, 10.269, 7.79], [0.619, 5.64, 5.85], [4.769, 7.869, 9.622], [3.835, 1.949, 5.224], [0.667, 4.243, 6.68], [4.625, 6.351, 7.568], [8.202, 0.136, 6.196], [4.425, 3.103, 7.465], [7.179, 9.641, 5.384], [0.771, 4.534, 8.278], [8.822, 2.155, 8.424], [4.677, 1.736, 8.303], [5.238, 4.365, 9.38], [8.435, 2.931, 7.057], [2.713, 9.616, 9.826], [4.169, 1.668, 12.43], [4.039, 4.885, 10.396], [9.062, 9.22, 12.682], [1.352, 7.004, 6.31], [7.817, 1.752, 6.073], [5.42, 7.312, 5.222], [9.778, 3.491, 6.357], [9.222, 7.872, 11.787], [3.579, 0.453, 5.866], [7.512, 9.725, 12.668], [2.006, 3.444, 6.247], [4.009, 8.936, 10.568], [9.753, 10.49, 5.715], [1.272, 7.04, 7.943], [6.83, 8.154, 14.84], [5.799, 8.831, 5.788], [3.808, 8.164, 12.025], [2.869, 7.014, 5.761], [10.282, 10.291, 12.348], [7.788, 0.97, 8.838], [6.238, 1.427, 8.627], [0.658, 9.84, 6.212], [7.619, 4.503, 10.381], [2.009, 0.063, 5.657], [0.249, 6.056, 10.276], [0.725, 9.852, 7.82], [7.944, 0.662, 10.386], [0.479, 8.539, 10.11], [3.978, 0.544, 7.444], [3.627, 3.347, 6.069], [0.163, 7.4, 11.182], [10.046, 2.371, 12.175], [5.976, 8.555, 7.381], [4.214, 4.76, 5.47], [7.401, 4.099, 7.58], [9.467, 7.468, 20.261], [4.851, 10.251, 13.799], [3.958, 1.69, 9.765], [9.877, 2.724, 13.807], [1.323, 5.842, 9.072], [3.728, 0.958, 13.861], [3.141, 3.705, 11.046], [1.116, 9.798, 9.382], [9.545, 1.275, 14.499], [4.566, 9.791, 5.306], [4.319, 6.324, 5.966], [1.126, 7.224, 12.448], [2.849, 5.743, 9.658], [6.616, 4.305, 23.097], [9.203, 2.552, 24.195], [3.952, 9.554, 24.188], [0.607, 6.034, 20.524], [9.205, 9.551, 24.193], [8.056, 0.805, 24.621], [5.206, 6.052, 22.612], [2.485, 6.054, 22.808], [1.369, 4.305, 23.099], [0.929, 7.799, 17.463], [4.933, 8.346, 18.746], [-0.04, 2.663, 20.396], [9.202, 6.05, 24.194], [5.247, 4.307, 24.572], [9.916, 9.445, 16.632], [0.79, 0.746, 20.799], [-0.004, 7.807, 24.561], [2.124, 0.829, 14.091], [0.348, 7.089, 15.657], [1.369, 7.805, 23.091], [3.579, 0.077, 19.966], [8.055, 4.305, 24.623], [6.302, 0.355, 18.604], [-0.004, 4.3, 24.569], [2.569, 4.085, 16.751], [9.577, 5.074, 19.612], [0.393, 10.436, 14.985], [2.102, 0.737, 18.756], [8.623, 2.211, 19.72], [6.618, 7.8, 23.093], [7.224, 6.212, 19.019], [2.482, 2.557, 22.811], [1.071, 2.406, 18.87], [5.278, 6.19, 16.922], [9.45, 8.913, 14.233], [-0.042, 2.547, 22.613], [6.722, 2.507, 20.015], [7.737, 6.05, 22.801], [5.985, 2.901, 18.222], [5.203, 2.563, 22.612], [6.619, 0.804, 23.093], [2.482, 9.555, 22.8], [5.303, 1.488, 16.944], [5.245, 0.806, 24.56], [2.15, 2.492, 15.85], [0.038, 9.304, 20.534], [8.056, 7.797, 24.621], [1.17, 4.208, 21.017], [7.731, 2.556, 22.806], [2.806, 7.808, 24.618], [8.635, 3.117, 16.838], [3.953, 2.556, 24.198], [1.338, 7.878, 21.044], [1.366, 0.804, 23.094], [1.104, 9.402, 18.771], [2.806, 0.803, 24.619], [1.446, 6.37, 18.729], [-0.046, 9.556, 22.608], [5.246, 7.805, 24.564], [5.29, 9.726, 20.334], [8.751, 7.813, 15.848], [2.805, 4.308, 24.628], [3.954, 6.055, 24.197], [5.79, 6.06, 20.445], [5.205, 9.55, 22.605], [6.22, 7.956, 21.008], [4.148, 5.502, 19.745], [6.269, 2.666, 15.544], [-0.039, 6.05, 22.614], [7.35, 0.612, 16.257], [-0.004, 0.8, 24.567], [7.728, 9.552, 22.811], [5.179, 9.936, 11.041], [6.454, 2.972, 12.229], [2.607, 5.4, 14.1], [9.468, 7.087, 17.774], [7.448, 8.667, 17.224], [2.824, 7.468, 16.756], [1.172, 0.849, 16.618], [8.895, 9.935, 19.429], [8.242, 0.075, 17.768], [6.879, 4.822, 12.329], [4.029, 1.911, 15.147], [5.172, 8.084, 16.762], [6.256, 4.981, 14.182], [1.808, 8.943, 14.568], [8.3, 5.889, 15.754], [5.642, 8.371, 13.195], [6.598, 4.259, 20.959], [4.941, 5.464, 11.612], [3.282, 5.574, 17.887], [6.457, 0.876, 11.772], [2.136, 7.113, 14.31], [6.395, 0.797, 21.016], [1.867, 1.454, 11.558], [4.807, 9.928, 16.508], [8.621, 3.788, 13.884], [7.419, 4.15, 15.865], [0.725, 3.19, 14.577], [3.454, 1.608, 17.602], [4.375, 7.643, 14.605]]}, "run_times": ["melt and quench of 2 cells with the learned potential PET-MAD, 64 runs (173 atoms): 2,969 to 5,810 s each on 4 vCPUs (AMD EPYC, Intel Xeon).", "r²SCAN relaxation in VASP, 127 runs (173 atoms): 1,730 to 6,597 s each on 16 vCPUs (AMD EPYC, Intel Xeon).", "HSE06 single point in VASP, 4 runs (173 atoms): 1,782 to 3,195 s each on 16 vCPUs (AMD EPYC, Intel Xeon).", "r²SCAN relaxation in VASP, with no result as it passed its time limit: 24,004 s on 16 vCPUs (Intel Xeon)."]}